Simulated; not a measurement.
{"subject": "2H-MoSe₂ with Sb on 1% of the Se sites (3.2×10²⁰ cm⁻³)", "series": ["Dopants on 1% of the Se sites of 2H-MoSe₂ (3.2×10²⁰ cm⁻³)", "Sb on Se in 2H-MoSe₂"], "host": {"name": "2H-MoSe₂", "space_group": "P6_3/mmc", "conventional_vectors_ang": {"a": [3.305, 0.0, 0.0], "b": [-1.653, 2.863, 0.0], "c": [0.0, 0.0, 13.093]}, "about": "Its lattice was relaxed beforehand in our DFT code, with r²SCAN+rVV10. It's the bulk layered crystal, and not a monolayer. Where the cell has several layers, only one holds a dopant.", "conduction_edge_at": "0.54 of the way from Γ to K", "valence_edge_at": "Γ"}, "cell": {"about": "One neutral dopant in a periodic cell with the undoped lattice, so the dopants form an ordered array, all of them substitutional, with no pairs, clusters or compensating defects. It doesn't show whether so much can be dissolved, or how much of it would be active in a real sample. In particular, one neutral dopant can't form a negative DX centre by taking another's electron.", "formula": "Mo50Se99Sb", "nearest_dopants_apart_ang": 13.1, "vectors_ang": [[0.0, 0.0, -13.093], [8.263, -14.313, 0.0], [-16.527, 0.0, 0.0]]}, "structure": {"method": "r²SCAN+rVV10 in VASP 6.6.1 (our patched build), on a k-mesh of 3×3×3, through Γ, with our own optimiser. PBEsol first relaxed 6 starts with no symmetry in a cell of 72 atoms: the dopant on its site, with its neighbours moved out or in, with a bond broken in either of two ways, and shaken. r²SCAN+rVV10 then relaxed the lowest few there, each with the symmetry that it nearly had, and the best once more with no symmetry and a bond stretched. The lowest, and up to three others that might be lower at this concentration, were then relaxed in this cell. A form with less symmetry is taken only if it's lower by about 0.03 eV. In r²SCAN+rVV10, a dopant whose valence differs from the replaced atom's began with a moment, and unless one is given lost it, or was lower without it. A hybrid's own relaxation, which wasn't run, might trap a carrier that this leaves free.", "site": "Se site, beside 3 Mo", "point_group": "3m", "keeps_the_site's_symmetry": true, "dopant's_move_ang": 0.26, "bonds_ang": ["Mo 2.734", "Mo 2.734", "Mo 2.734"], "the_replaced_atom's_bonds_ang": ["Mo 2.530", "Mo 2.530", "Mo 2.530"], "atoms_near_the_dopant_ang": ["Sb 0.000 0.000 0.000", "Mo 1.678 -0.969 1.929", "Mo -1.678 -0.969 1.929", "Mo 0.000 1.937 1.929", "Se -3.311 0.002 0.264", "Se 3.311 0.002 0.264", "Se 1.654 -2.869 0.264", "Se -1.654 -2.869 0.264", "Se -1.657 2.867 0.264", "Se 1.657 2.867 0.264", "Se 1.656 -0.956 -2.976", "Se -1.656 -0.956 -2.976", "Se 0.000 1.912 -2.976", "Se 0.000 0.000 3.540"]}, "lattice_strain": {"method": "r²SCAN+rVV10 in VASP 6.6.1 (our patched build): the doped cell's stress, less the undoped cell's and corrected for the plane waves' cutoff and the forces left on its atoms, over the host's stiffness. This is the strain that would free the cell, to first order, averaged over the dopant's orientations. It includes the free carriers' own effect. The bands below are at the undoped lattice, and the gap's further change is the undoped host's under this strain, in r²SCAN+rVV10.", "known_error": "Against measured lattices, for 17 dopants in Si, Ge, diamond, GaAs, GaSb and two oxides, the median error in the strain over the dopants' density was 0.25 Å³, or 9%, with every sign right, which passed our check. In those oxides, Nb's in SrTiO₃ was 1% too large, and Sn's in In₂O₃ 37% too small. It has no layered host.", "mean_linear_strain_percent": 0.004, "by_axis_percent": {"across c": 0.142, "along c": -0.272}, "linear_strain_over_the_dopants'_density_ang3": 0.13, "gap's_further_change_eV": -0.016}, "bands": {"method": "Each method is a self-consistent run in VASP 6.6.1 (our patched build) on the structure above, with a Gaussian smearing of 0.08 eV and no spin–orbit coupling. Our own script unfolds its orbitals by projecting them on the host's Bloch states. A doped cell's band edge is where most of the weight of the host's edge state has gone, so the dopant's own states may lie in the gap beyond it. Where the dopant splits degenerate states, an edge or valley is the mean of those that fold onto one k-point of the cell. Changes are from the same cell with no dopant, and an edge's own shift is against the mean potential at the cores of the host's atoms beyond the dopant's neighbours. A share on an atom is that of the weight within all the atoms' spheres. Carriers count as free where over half of their orbital (or 35%, if that gives a whole number of them) lies on the host's few states nearest the edge, or nearly all on its nearest dozen, and the edge itself holds some. Two filled orbitals that share one such state evenly count as one. The plane waves reach 330 eV, with the PAW files Mo_sv, Sb_GW and Se_GW. The undoped host's Fermi surface for that many carriers comes from fine k-meshes of its primitive cell, in the same method, at 0 K, and gives the rigid bands' values. The unfolded band's shift and slope at one pair of k-points then give the values with the dopant, and those with the same carriers in a uniform background in its place. Those points lie away from the array's Bragg planes, on HSE06's surface for the nearest of 0.5, 1, 2 or 3 carriers in the cell. An ordered array also slows an orbital just by mixing in the host's states that it folds nearby, as a random alloy wouldn't. So the slope is divided by that which the same mixture of up to 14 of the nearest would have in the rigid bands. The Fermi level and the edges keep the array's repulsion between those states, except among nearly level ones, whose mean is taken. The optical mass is ne²/ε₀ωp², with ωp unscreened, so a measured plasma edge lies lower by about √ε∞. It has no enhancement by phonons. None of these functionals has the carriers' dynamical screening, which narrows a real doped crystal's gap, and only the hybrid has part of their exchange. The array folds host states near the valence edge onto each other, and the dopant's self-consistent potential mixes them. The scattering potential is the root-mean-square matrix element between those that first become nearly level, about 0.25 eV from the edge and 0.44 Å⁻¹ apart, times the cell's volume. Where a second band is nearly level at the same wavevector, the mean includes the element with it too, which may be zero by symmetry. In the Born approximation the rate of scattering between them goes as its square. It isn't a mobility, and says nothing of scattering between other states. It's left out where the dopant mixes them strongly with further levels.", "known_error": "The masses missed our check against measured plasma energies: for 10 pairs of host and dopant, HSE06's median error was 32%, and the meta-GGAs' 19 to 34%. In HSE06, Mo in In₂O₃ got no mass, and counts as a miss. P in Ge was within 1%, Sn in In₂O₃ about 10% too light, C in GaAs 45% too heavy, and Nb in SrTiO₃ 65% too light. Two labs' masses for Al in ZnO themselves differ by a factor of 1.8. The rise of the absorption edge, or of the Fermi level over the valence edge, missed our check: for 10 donors in oxides and GaN, HSE06's was always above the measured one, by a median of 0.24 eV, or 82%, and the meta-GGAs' by 0.23 to 0.29 eV. It had the right order in 39 of the 41 pairs of one lab's samples that differ by over 0.05 eV. The gap's narrowing by carriers missed our check: for Si in β-Ga₂O₃ and Zn in GaAs, HSE06 gave only about 12% of that inferred from measurements, and the meta-GGAs about 5%. In our tests on F in ZnO and Al in Si, a cutoff of 620 eV with finer grids moved the meta-GGAs' change of gap, Fermi level and mass by at most 1%. For Al in 54 atoms of Si, a finer k-mesh moved HSE06's by 3%, 1% and under 1%. The array's shape matters. For 147 dopants in two shapes of cell, scaled to one concentration, r²SCAN's change of gap differed by a median of 0.012 eV (28% of it), and for one in ten by over 0.04 eV, or more than its own size. Between two shapes of cell, for 120 donors and acceptors in r²SCAN, the dopant's effect on the Fermi level differed by a median of 0.006 eV (2% of its depth), and for one in ten by over 0.04 eV (9%). Its effect on the mass differed by under 4% of the mass for nine in ten. ", "r²SCAN, a meta-GGA": {"k_mesh": "3×3×3, through Γ", "spin": "It was run without spin.", "outcome": "Each dopant gives 1 free hole to the host's valence band, or 3.2×10²⁰ cm⁻³.", "undoped_gap_eV": 0.998, "gap_change_eV": -0.026, "conduction_edge": {"shift_eV": 0.009, "weight_kept_percent": 99, "on_the_dopant_percent": 0.2}, "valence_edge": {"shift_eV": 0.035, "weight_kept_percent": 97, "on_the_dopant_percent": 1.9}, "next_valleys": [{"band": "conduction", "at": "0.25 of the way from K to H", "from_the_edge_when_undoped_eV": 0.179, "change_eV": 0.007}, {"band": "valence", "at": "K", "from_the_edge_when_undoped_eV": 0.323, "change_eV": -0.069}], "free_holes": {"with_the_dopant": {"fermi_level_below_the_valence_edge_eV": 0.159, "fermi_level_below_the_conduction_edge_eV": 1.131, "optical_mass_in_electron_masses": 1.04, "unscreened_plasma_energy_eV": 0.654}, "undoped_in_a_uniform_background": {"gap_change_eV": 0.004, "fermi_level_below_the_valence_edge_eV": 0.179, "optical_mass_in_electron_masses": 0.949, "unscreened_plasma_energy_eV": 0.685}, "undoped_with_rigid_bands": {"fermi_level_below_the_valence_edge_eV": 0.18, "optical_mass_in_electron_masses": 0.946, "optical_mass_by_axis": {"across c": 0.864, "along c": 1.17}, "unscreened_plasma_energy_eV": 0.686, "states_at_the_fermi_level_per_eV_cm3": 2.7e+21}, "rigid_bands'_change_with_spin_orbit_coupling": {"fermi_level's_depth_eV": 0.001, "optical_mass_percent": -1}}, "band_at_the_fermi_surface": {"slope_over_the_undoped_band's": 0.91, "with_only_the_seven_nearest_put_down_to_the_array": 0.89, "with_the_array's_own_slowing": 0.79, "weight_kept_percent": 85, "on_the_dopant_percent": 4.2, "mostly_in_its_shell": "p", "on_the_replaced_atom_when_undoped_percent": 0.3}}, "TASK, a meta-GGA made for band gaps": {"k_mesh": "3×3×3, through Γ", "spin": "It was run without spin.", "outcome": "Each dopant gives 1 free hole to the host's valence band, or 3.2×10²⁰ cm⁻³.", "undoped_gap_eV": 1.223, "gap_change_eV": -0.032, "conduction_edge": {"shift_eV": 0.007, "weight_kept_percent": 99, "on_the_dopant_percent": 0.2}, "valence_edge": {"shift_eV": 0.04, "weight_kept_percent": 97, "on_the_dopant_percent": 1.8}, "next_valleys": [{"band": "conduction", "at": "0.25 of the way from K to H", "from_the_edge_when_undoped_eV": 0.032, "change_eV": 0.011}, {"band": "valence", "at": "K", "from_the_edge_when_undoped_eV": 0.33, "change_eV": -0.079}], "free_holes": {"with_the_dopant": {"fermi_level_below_the_valence_edge_eV": 0.169, "fermi_level_below_the_conduction_edge_eV": 1.359, "optical_mass_in_electron_masses": 0.981, "unscreened_plasma_energy_eV": 0.674}, "undoped_in_a_uniform_background": {"gap_change_eV": 0.003, "fermi_level_below_the_valence_edge_eV": 0.19, "optical_mass_in_electron_masses": 0.9, "unscreened_plasma_energy_eV": 0.703}, "undoped_with_rigid_bands": {"fermi_level_below_the_valence_edge_eV": 0.19, "optical_mass_in_electron_masses": 0.898, "optical_mass_by_axis": {"across c": 0.827, "along c": 1.08}, "unscreened_plasma_energy_eV": 0.704, "states_at_the_fermi_level_per_eV_cm3": 2.6e+21}}, "band_at_the_fermi_surface": {"slope_over_the_undoped_band's": 0.92, "with_only_the_seven_nearest_put_down_to_the_array": 0.9, "with_the_array's_own_slowing": 0.79, "weight_kept_percent": 85, "on_the_dopant_percent": 3.8, "mostly_in_its_shell": "p", "on_the_replaced_atom_when_undoped_percent": 0.3}}, "LAK, a meta-GGA made for gaps and bonding": {"k_mesh": "3×3×3, through Γ", "spin": "It was run without spin.", "outcome": "Each dopant gives 1 free hole to the host's valence band, or 3.2×10²⁰ cm⁻³.", "undoped_gap_eV": 1.063, "gap_change_eV": -0.032, "conduction_edge": {"shift_eV": 0.01, "weight_kept_percent": 99, "on_the_dopant_percent": 0.2}, "valence_edge": {"shift_eV": 0.042, "weight_kept_percent": 96, "on_the_dopant_percent": 2.2}, "next_valleys": [{"band": "conduction", "at": "0.25 of the way from K to H", "from_the_edge_when_undoped_eV": 0.172, "change_eV": 0.009}, {"band": "valence", "at": "K", "from_the_edge_when_undoped_eV": 0.315, "change_eV": -0.061}], "free_holes": {"with_the_dopant": {"fermi_level_below_the_valence_edge_eV": 0.16, "fermi_level_below_the_conduction_edge_eV": 1.19, "optical_mass_in_electron_masses": 1.03, "unscreened_plasma_energy_eV": 0.658}, "undoped_in_a_uniform_background": {"gap_change_eV": 0.001, "fermi_level_below_the_valence_edge_eV": 0.182, "optical_mass_in_electron_masses": 0.937, "unscreened_plasma_energy_eV": 0.689}, "undoped_with_rigid_bands": {"fermi_level_below_the_valence_edge_eV": 0.182, "optical_mass_in_electron_masses": 0.936, "optical_mass_by_axis": {"across c": 0.87, "along c": 1.1}, "unscreened_plasma_energy_eV": 0.69, "states_at_the_fermi_level_per_eV_cm3": 2.7e+21}}, "band_at_the_fermi_surface": {"slope_over_the_undoped_band's": 0.91, "with_only_the_seven_nearest_put_down_to_the_array": 0.89, "with_the_array's_own_slowing": 0.77, "weight_kept_percent": 83, "on_the_dopant_percent": 4.8, "mostly_in_its_shell": "p", "on_the_replaced_atom_when_undoped_percent": 0.3}, "scattering_potential_for_holes_eV_ang3": 99.0}, "no_result": {"HSE06": "It wasn't run in this cell."}, "agreement": "The methods agree on the number of free carriers. At the undoped lattice the gap narrows in r²SCAN, TASK and LAK. Against the rigid bands', the optical mass rises in r²SCAN, TASK and LAK."}, "run_times": ["PBEsol relaxation of a doped cell in VASP, 6 runs (72 atoms): 471 to 1,016 s each on 8 vCPUs (AMD EPYC, Intel Xeon).", "r²SCAN+rVV10 relaxation of a doped cell in VASP, 3 runs (72 to 150 atoms): 1,221 to 3,334 s each on 32 vCPUs (AMD EPYC).", "r²SCAN bands of the doped cell in VASP (150 atoms): 4,387 s on 32 vCPUs (Intel Xeon).", "r²SCAN bands of the undoped cell in VASP (150 atoms): 2,495 s on 32 vCPUs (AMD EPYC).", "r²SCAN bands of the undoped cell with carriers in a uniform background in VASP (150 atoms): 2,523 s on 32 vCPUs (Intel Xeon).", "TASK bands of the doped cell in VASP (150 atoms): 2,751 s on 32 vCPUs (AMD EPYC).", "TASK bands of the undoped cell in VASP (150 atoms): 2,337 s on 32 vCPUs (Intel Xeon).", "TASK bands of the undoped cell with carriers in a uniform background in VASP (150 atoms): 1,052 s on 32 vCPUs (AMD EPYC).", "LAK bands of the doped cell in VASP (150 atoms): 4,771 s on 32 vCPUs (Intel Xeon).", "LAK bands of the undoped cell in VASP (150 atoms): 3,964 s on 32 vCPUs (AMD EPYC).", "LAK bands of the undoped cell with carriers in a uniform background in VASP (150 atoms): 2,312 s on 32 vCPUs (Intel Xeon).", "r²SCAN+rVV10 stress of the doped cell in VASP (150 atoms): 4,705 s on 32 vCPUs (AMD EPYC).", "r²SCAN+rVV10 stress of the undoped cell in VASP (150 atoms): 3,152 s on 32 vCPUs (AMD EPYC)."]}